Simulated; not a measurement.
{"series": "In adatoms on bare faces of compounds and semiconductors", "what_changes": "the substrate", "about": "These values are gathered from the members' own records, and the series may have further members that aren't given here. A pair of members is compared in the methods that have both. The methods disagree on it if two put it in opposite orders, each by more than any stated margin, and it's otherwise too close to tell if one is within that margin. Signs are counted likewise. A percentage is null where the mean size is within the margin. Agreement between methods doesn't show that they're right.", "quantities": [{"quantity": "barrier for hopping, in the easiest direction, in eV", "methods_and_checks": ["Plane-wave PAW in the DFT code. Sites and paths were searched on a learned potential that was corrected to each member's first method, and were converged in every semilocal one, while any hybrid's values are single points. A barrier for hopping is the highest saddle on the lowest route that was found from the adatom's lowest site to a copy of it, less that site's energy. On flat faces, mostly of metals, r²SCAN+rVV10's barriers have a median error of 26% against 87 measurements, which misses our mark of 20%. Only 9 of them weren't on metals."], "members": [{"member": "bare AlN(10-10)", "note": "Its own record lists a doubt.", "r²SCAN+rVV10": 0.115, "rev-vdW-DF2": 0.093, "PBEsol": 0.081, "HSE06": 0.154}, {"member": "bare CoSi₂(111), ending in a Si–Co–Si trilayer", "note": "Its own record lists a doubt.", "r²SCAN+rVV10": 0.438, "rev-vdW-DF2": 0.358, "RPBE": 0.341}, {"member": "bare GaAs(110)", "note": "Its own record lists a doubt.", "r²SCAN+rVV10": 0.148, "rev-vdW-DF2": 0.125, "PBEsol": 0.178, "HSE06": 0.152}, {"member": "bare GaN(10-10)", "note": "Its own record lists a doubt.", "r²SCAN+rVV10": 0.32, "rev-vdW-DF2": 0.18, "PBEsol": 0.205, "HSE06": 0.355}, {"member": "bare Ge(100), with buckled dimers (p(2×2))", "note": "Its own record lists a doubt.", "r²SCAN+rVV10": 0.191, "rev-vdW-DF2": 0.255, "PBEsol": 0.165, "HSE06": 0.172}, {"member": "bare InAs(110)", "r²SCAN+rVV10": 0.188, "rev-vdW-DF2": 0.169, "PBEsol": 0.282, "HSE06": 0.17}, {"member": "bare InP(110)", "r²SCAN+rVV10": 0.189, "rev-vdW-DF2": 0.168, "PBEsol": 0.248, "HSE06": 0.179}, {"member": "bare MgO(100)", "note": "Its own record lists a doubt.", "r²SCAN+rVV10": 0.042, "rev-vdW-DF2": 0.025, "PBEsol": 0.019, "HSE06": 0.046}, {"member": "bare NiAl(110)", "note": "Its own record lists a doubt.", "r²SCAN+rVV10": 0.047, "rev-vdW-DF2": 0.015, "RPBE": 0.01}, {"member": "bare NiSi(010), in the setting Pnma, whose b is the shortest axis", "note": "Its own record lists a doubt.", "r²SCAN+rVV10": 0.489, "rev-vdW-DF2": 0.43, "RPBE": 0.38}, {"member": "bare RuAl(110)", "note": "Its own record lists a doubt.", "rev-vdW-DF2": 0.317, "RPBE": 0.229}, {"member": "bare Si(100), with buckled dimers (p(2×2))", "note": "Its own record lists a doubt.", "r²SCAN+rVV10": 0.298, "PBEsol": 0.239, "HSE06": 0.308}, {"member": "bare TaC(100)", "r²SCAN+rVV10": 0.191, "rev-vdW-DF2": 0.168, "RPBE": 0.156}, {"member": "bare TiC(100)", "r²SCAN+rVV10": 0.182, "rev-vdW-DF2": 0.139, "RPBE": 0.147}, {"member": "bare TiN(100)", "note": "Its own record lists a doubt.", "r²SCAN+rVV10": 0.257, "rev-vdW-DF2": 0.216, "RPBE": 0.185}, {"member": "bare TiN(111), ending in Ti", "note": "Its own record lists a doubt.", "rev-vdW-DF2": 0.094, "r²SCAN+rVV10": 0.078, "RPBE": 0.072}, {"member": "bare WC(0001), ending in W", "r²SCAN+rVV10": 0.075, "rev-vdW-DF2": 0.051, "RPBE": 0.039}, {"member": "bare ZrN(100)", "note": "Its own record lists a doubt.", "r²SCAN+rVV10": 0.662, "rev-vdW-DF2": 0.51, "RPBE": 0.468}, {"member": "bare anatase TiO₂(101)", "note": "Its own record lists a doubt.", "r²SCAN+rVV10": 0.464, "rev-vdW-DF2": 0.35, "PBEsol": 0.436, "HSE06": 0.388}, {"member": "bare cubic TaN(100), distorted", "note": "Its own record lists a doubt.", "rev-vdW-DF2": 0.276, "r²SCAN+rVV10": 0.345, "RPBE": 0.259}, {"member": "bare monoclinic ZrO₂(-111)", "r²SCAN+rVV10": 0.376, "rev-vdW-DF2": 0.316, "PBEsol": 0.38, "HSE06": 0.282}, {"member": "bare tetragonal W₂N(001), of the β-Mo₂N type", "note": "Its own record lists a doubt.", "rev-vdW-DF2": 0.653, "r²SCAN+rVV10": 0.732, "RPBE": 0.57}, {"member": "bare wurtzite ZnO(10-10)", "note": "Its own record lists a doubt.", "r²SCAN+rVV10": 0.267, "rev-vdW-DF2": 0.295, "PBEsol": 0.332, "HSE06": 0.124}, {"member": "bare α-quartz SiO₂(0001), closed by siloxane bridges", "note": "Its own record lists a doubt.", "r²SCAN+rVV10": 0.07, "PBEsol": 0.057, "HSE06": 0.021}, {"member": "bare β-Mo₂N(001)", "note": "Its own record lists a doubt.", "rev-vdW-DF2": 0.516, "r²SCAN+rVV10": 0.58, "RPBE": 0.399}, {"member": "bare β-Si₃N₄(0001)", "note": "Its own record lists a doubt, and the adatom is only metastable on the surface.", "r²SCAN+rVV10": 0.485, "rev-vdW-DF2": 0.431, "PBEsol": 0.427, "HSE06": 0.693}, {"member": "bare θ-TaN(0001), ending in Ta", "note": "Its own record lists a doubt.", "rev-vdW-DF2": 0.08, "r²SCAN+rVV10": 0.11, "RPBE": 0.067}]}, {"quantity": "barrier for hopping, in any other direction, in eV", "methods_and_checks": ["Plane-wave PAW in the DFT code. Sites and paths were searched on a learned potential that was corrected to each member's first method, and were converged in every semilocal one, while any hybrid's values are single points. A barrier for hopping is the highest saddle on the lowest route that was found from the adatom's lowest site to a copy of it, less that site's energy. On flat faces, mostly of metals, r²SCAN+rVV10's barriers have a median error of 26% against 87 measurements, which misses our mark of 20%. Only 9 of them weren't on metals."], "members": [{"member": "bare AlN(10-10)", "note": "Its own record lists a doubt.", "r²SCAN+rVV10": 0.901, "rev-vdW-DF2": 0.801, "PBEsol": 0.795, "HSE06": 0.896}, {"member": "bare GaAs(110)", "note": "Its own record lists a doubt.", "r²SCAN+rVV10": 0.585, "rev-vdW-DF2": 0.481, "PBEsol": 0.548, "HSE06": 0.57}, {"member": "bare GaN(10-10)", "note": "Its own record lists a doubt.", "r²SCAN+rVV10": 0.949, "rev-vdW-DF2": 0.826, "PBEsol": 0.816, "HSE06": 0.843}, {"member": "bare Ge(100), with buckled dimers (p(2×2))", "note": "Its own record lists a doubt.", "r²SCAN+rVV10": 0.241, "rev-vdW-DF2": 0.344, "PBEsol": 0.24, "HSE06": 0.248}, {"member": "bare InAs(110)", "r²SCAN+rVV10": 0.534, "rev-vdW-DF2": 0.513, "PBEsol": 0.624, "HSE06": 0.445}, {"member": "bare InP(110)", "r²SCAN+rVV10": 0.537, "rev-vdW-DF2": 0.498, "PBEsol": 0.566, "HSE06": 0.448}, {"member": "bare NiAl(110)", "note": "Its own record lists a doubt.", "r²SCAN+rVV10": 0.378, "rev-vdW-DF2": 0.312, "RPBE": 0.266}, {"member": "bare NiSi(010), in the setting Pnma, whose b is the shortest axis", "note": "Its own record lists a doubt.", "r²SCAN+rVV10": 0.784, "rev-vdW-DF2": 0.578, "RPBE": 0.546}, {"member": "bare RuAl(110)", "note": "Its own record lists a doubt.", "rev-vdW-DF2": 0.618, "r²SCAN+rVV10": 0.67, "RPBE": 0.544}, {"member": "bare Si(100), with buckled dimers (p(2×2))", "note": "Its own record lists a doubt.", "r²SCAN+rVV10": 0.336, "rev-vdW-DF2": 0.319, "PBEsol": 0.267, "HSE06": 0.308}, {"member": "bare anatase TiO₂(101)", "note": "Its own record lists a doubt.", "r²SCAN+rVV10": 0.944, "rev-vdW-DF2": 0.781, "PBEsol": 0.875, "HSE06": 0.851}, {"member": "bare cubic TaN(100), distorted", "note": "Its own record lists a doubt.", "rev-vdW-DF2": 0.357, "r²SCAN+rVV10": 0.489, "RPBE": 0.347}, {"member": "bare monoclinic ZrO₂(-111)", "r²SCAN+rVV10": 0.456, "rev-vdW-DF2": 0.386, "PBEsol": 0.477, "HSE06": 0.315}, {"member": "bare wurtzite ZnO(10-10)", "note": "Its own record lists a doubt.", "r²SCAN+rVV10": 1.219, "rev-vdW-DF2": 1.134, "PBEsol": 1.099, "HSE06": 1.373}], "agreement": {"margin": 0.02, "all methods": {"on_each_member's_sign": {"agree": 14, "disagree": 0}, "on_each_pair's_order": {"agree": 78, "disagree": 8, "too_close_to_tell": 5}}, "rev-vdW-DF2 against r²SCAN+rVV10": {"on_each_member's_sign": {"agree": 14, "disagree": 0}, "on_each_pair's_order": {"agree": 80, "disagree": 5, "too_close_to_tell": 6}, "mean_difference": -0.0768, "mean_absolute_difference_as_percent_of_the_mean_size": 14.2, "mean_absolute_difference_in_changes_between_members_as_percent_of_their_mean_size": 25.6}, "PBEsol against r²SCAN+rVV10": {"on_each_member's_sign": {"agree": 10, "disagree": 0}, "on_each_pair's_order": {"agree": 41, "disagree": 1, "too_close_to_tell": 3}, "mean_difference": -0.0395, "mean_absolute_difference_as_percent_of_the_mean_size": 10.1, "mean_absolute_difference_in_changes_between_members_as_percent_of_their_mean_size": 23.5}, "HSE06 against r²SCAN+rVV10": {"on_each_member's_sign": {"agree": 10, "disagree": 0}, "on_each_pair's_order": {"agree": 40, "disagree": 2, "too_close_to_tell": 3}, "mean_difference": -0.0405, "mean_absolute_difference_as_percent_of_the_mean_size": 10.8, "mean_absolute_difference_in_changes_between_members_as_percent_of_their_mean_size": 25.0}, "RPBE against r²SCAN+rVV10": {"on_each_member's_sign": {"agree": 4, "disagree": 0}, "on_each_pair's_order": {"agree": 5, "disagree": 0, "too_close_to_tell": 1}, "mean_difference": -0.154, "mean_absolute_difference_as_percent_of_the_mean_size": 26.6, "mean_absolute_difference_in_changes_between_members_as_percent_of_their_mean_size": 28.2}}}, {"quantity": "adsorption energy, in eV", "methods_and_checks": ["Plane-wave PAW in the DFT code. Sites and paths were searched on a learned potential that was corrected to each member's first method, and were converged in every semilocal one, while any hybrid's values are single points. An adsorption energy is from the clean slab and the free atom, and is negative where the atom binds. Against 26 measured adsorption energies of metal atoms, nearly all on metals, r²SCAN+rVV10's median error is 26% (0.53 eV; always guessing the measured median gives 15%), and it binds too strongly in 21. That misses our mark of 10%."], "members": [{"member": "bare AlN(10-10)", "note": "Its own record lists a doubt.", "r²SCAN+rVV10": -2.193, "rev-vdW-DF2": -1.991, "PBEsol": -2.052, "HSE06+D3(BJ)": -2.228}, {"member": "bare CoSi₂(111), ending in a Si–Co–Si trilayer", "note": "Its own record lists a doubt.", "r²SCAN+rVV10": -3.468, "rev-vdW-DF2": -3.117, "RPBE": -2.668}, {"member": "bare GaAs(110)", "note": "Its own record lists a doubt.", "r²SCAN+rVV10": -2.072, "rev-vdW-DF2": -1.912, "PBEsol": -2.077, "HSE06+D3(BJ)": -2.124}, {"member": "bare GaN(10-10)", "note": "Its own record lists a doubt.", "r²SCAN+rVV10": -2.321, "rev-vdW-DF2": -2.147, "PBEsol": -2.144, "HSE06+D3(BJ)": -2.293}, {"member": "bare Ge(100), with buckled dimers (p(2×2))", "note": "Its own record lists a doubt.", "r²SCAN+rVV10": -2.516, "rev-vdW-DF2": -2.444, "PBEsol": -2.581, "HSE06+D3(BJ)": -2.41}, {"member": "bare InAs(110)", "r²SCAN+rVV10": -2.036, "rev-vdW-DF2": -1.913, "PBEsol": -2.116, "HSE06+D3(BJ)": -2.052}, {"member": "bare InP(110)", "r²SCAN+rVV10": -2.117, "rev-vdW-DF2": -1.979, "PBEsol": -2.129, "HSE06+D3(BJ)": -2.115}, {"member": "bare MgO(100)", "note": "Its own record lists a doubt.", "r²SCAN+rVV10": -0.89, "rev-vdW-DF2": -0.71, "PBEsol": -0.767, "HSE06+D3(BJ)": -0.923}, {"member": "bare NiAl(110)", "note": "Its own record lists a doubt.", "r²SCAN+rVV10": -2.849, "rev-vdW-DF2": -2.639, "RPBE": -2.196}, {"member": "bare NiSi(010), in the setting Pnma, whose b is the shortest axis", "note": "Its own record lists a doubt.", "r²SCAN+rVV10": -3.461, "rev-vdW-DF2": -3.147, "RPBE": -2.624}, {"member": "bare RuAl(110)", "note": "Its own record lists a doubt.", "rev-vdW-DF2": -3.285, "r²SCAN+rVV10": -3.522, "RPBE": -2.702}, {"member": "bare Si(100), with buckled dimers (p(2×2))", "note": "Its own record lists a doubt.", "r²SCAN+rVV10": -2.751, "rev-vdW-DF2": -2.584, "PBEsol": -2.889, "HSE06+D3(BJ)": -2.665}, {"member": "bare TaC(100)", "r²SCAN+rVV10": -2.417, "rev-vdW-DF2": -2.278, "RPBE": -1.675}, {"member": "bare TiC(100)", "r²SCAN+rVV10": -2.315, "rev-vdW-DF2": -2.236, "RPBE": -1.686}, {"member": "bare TiN(100)", "note": "Its own record lists a doubt.", "r²SCAN+rVV10": -1.929, "rev-vdW-DF2": -1.8, "RPBE": -1.141}, {"member": "bare TiN(111), ending in Ti", "note": "Its own record lists a doubt.", "rev-vdW-DF2": -3.061, "r²SCAN+rVV10": -3.271, "RPBE": -2.553}, {"member": "bare WC(0001), ending in W", "r²SCAN+rVV10": -3.014, "rev-vdW-DF2": -2.772, "RPBE": -2.294}, {"member": "bare ZrN(100)", "note": "Its own record lists a doubt.", "r²SCAN+rVV10": -2.555, "rev-vdW-DF2": -2.219, "RPBE": -1.608}, {"member": "bare anatase TiO₂(101)", "note": "Its own record lists a doubt.", "r²SCAN+rVV10": -2.567, "rev-vdW-DF2": -2.471, "PBEsol": -2.549, "HSE06+D3(BJ)": -2.246}, {"member": "bare cubic TaN(100), distorted", "note": "Its own record lists a doubt.", "rev-vdW-DF2": -2.285, "r²SCAN+rVV10": -2.467, "RPBE": -1.633}, {"member": "bare monoclinic ZrO₂(-111)", "r²SCAN+rVV10": -1.572, "rev-vdW-DF2": -1.381, "PBEsol": -1.467, "HSE06+D3(BJ)": -1.489}, {"member": "bare tetragonal W₂N(001), of the β-Mo₂N type", "note": "Its own record lists a doubt.", "rev-vdW-DF2": -3.186, "r²SCAN+rVV10": -3.508, "RPBE": -2.499}, {"member": "bare wurtzite ZnO(10-10)", "note": "Its own record lists a doubt.", "r²SCAN+rVV10": -2.342, "rev-vdW-DF2": -2.413, "PBEsol": -2.456, "HSE06+D3(BJ)": -2.031}, {"member": "bare α-Al₂O₃(0001)", "note": "Its own record lists a doubt.", "r²SCAN+rVV10": -1.788, "rev-vdW-DF2": -1.589, "PBEsol": -1.627, "HSE06+D3(BJ)": -1.746}, {"member": "bare α-quartz SiO₂(0001), closed by siloxane bridges", "note": "Its own record lists a doubt.", "r²SCAN+rVV10": -0.289, "rev-vdW-DF2": -0.266, "PBEsol": -0.147, "HSE06+D3(BJ)": -0.442}, {"member": "bare β-Mo₂N(001)", "note": "Its own record lists a doubt.", "rev-vdW-DF2": -2.934, "r²SCAN+rVV10": -3.136, "RPBE": -2.184}, {"member": "bare β-Si₃N₄(0001)", "note": "Its own record lists a doubt, and the adatom is only metastable on the surface.", "r²SCAN+rVV10": -3.097, "rev-vdW-DF2": -2.892, "PBEsol": -2.966, "HSE06+D3(BJ)": -3.075}, {"member": "bare θ-TaN(0001), ending in Ta", "note": "Its own record lists a doubt.", "rev-vdW-DF2": -3.081, "r²SCAN+rVV10": -3.477, "RPBE": -2.649}], "agreement": {"margin": 0.02, "all methods": {"on_each_member's_sign": {"agree": 28, "disagree": 0}, "on_each_pair's_order": {"agree": 340, "disagree": 27, "too_close_to_tell": 11}}, "rev-vdW-DF2 against r²SCAN+rVV10": {"on_each_member's_sign": {"agree": 28, "disagree": 0}, "on_each_pair's_order": {"agree": 361, "disagree": 6, "too_close_to_tell": 11}, "mean_difference": 0.186, "mean_absolute_difference_as_percent_of_the_mean_size": 7.6, "mean_absolute_difference_in_changes_between_members_as_percent_of_their_mean_size": 12.9}, "PBEsol against r²SCAN+rVV10": {"on_each_member's_sign": {"agree": 14, "disagree": 0}, "on_each_pair's_order": {"agree": 84, "disagree": 5, "too_close_to_tell": 2}, "mean_difference": 0.0417, "mean_absolute_difference_as_percent_of_the_mean_size": 4.9, "mean_absolute_difference_in_changes_between_members_as_percent_of_their_mean_size": 16.0}, "HSE06+D3(BJ) against r²SCAN+rVV10": {"on_each_member's_sign": {"agree": 14, "disagree": 0}, "on_each_pair's_order": {"agree": 82, "disagree": 7, "too_close_to_tell": 2}, "mean_difference": 0.0509, "mean_absolute_difference_as_percent_of_the_mean_size": 4.5, "mean_absolute_difference_in_changes_between_members_as_percent_of_their_mean_size": 17.5}, "RPBE against r²SCAN+rVV10": {"on_each_member's_sign": {"agree": 14, "disagree": 0}, "on_each_pair's_order": {"agree": 75, "disagree": 10, "too_close_to_tell": 6}, "mean_difference": 0.805, "mean_absolute_difference_as_percent_of_the_mean_size": 27.2, "mean_absolute_difference_in_changes_between_members_as_percent_of_their_mean_size": 20.8}}}]}